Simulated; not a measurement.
{"what": "The least recoil energy that knocks MoO₂ off a surface, as in sputtering and in the ion step of plasma atomic layer etching", "surface": "a monolayer of MoS₂, then modified (S replaced by O: 4 in the cell, or 2.9 per nm²)", "kick": "It's given to the group MoO₂, led by its Mo, with ligands that it shared with its neighbours, along the outward normal. All its atoms get the same velocity, whereas a real collision usually hits one. Of a recoil of the Mo alone, only 75% would be the motion of the group as a whole, so its threshold could be quite different.", "series": "Other records change the material, its ending, the modifier, its coverage, the kicked atoms or the angle.", "method": "Born–Oppenheimer molecular dynamics in plane-wave PAW DFT, with r²SCAN in VASP, a cutoff of 400 eV and no dipole correction. It has Γ alone, Gaussian smearing of 0.08 eV, whose free energy it follows, and the PAW files Mo, O and S.", "search": "The kicked atoms are given one common velocity, and the rest start still, at 0 K. Velocity Verlet moves them on VASP's forces, with no thermostat and a time step that keeps each move under about 0.1 Å. As bonds stretch, the electrons are solved again from spin-polarised starts, and a lower state is taken. A trial near the threshold then goes back to about where that state became the lower. The energy that it still gains is added to the outward motion of the kicked atoms and their ligands. A trial ends once the leading atom has turned back, or has come clear, with whatever it carries, by 2.5 Å more than the covalent radii's sum and at least 4 Å, or by 0.8 Å less once it's over the whole slab and pulled by under 0.2 eV/Å. One that does neither in 1.6 ps or 700 steps, or that nears the slab's next image, counts as not leaving. One that is clear counts as leaving if it has energy to spare. That is its kinetic energy along the normal, less the binding that remains and the numerical drift of the total energy, of which a hot molecule, or one with atoms that weren't kicked, is charged only its rise's share. The binding comes from the slab and the fragment calculated apart, each neutral and as it stands. Kicks are tried until one that takes it off and one that doesn't lie within 6%. That assumes that a stronger kick never does less, which can fail where the atom runs into others or can take them with it. Where that seemed likely, a weaker kick was tried too.", "limits": "This is one site and one direction, and counts only the first flight. What leaves is taken to be neutral, and the electrons stay in their lowest state that was found. Their total spin is free to change, which a real flight may be too quick for, and would then cost more. There are no vibrations, which would spread the threshold, and no spin–orbit coupling, which would lower it for a heavy open-shell atom. It isn't the ion energy at which sputtering begins, since an ion passes on only part of its energy, and that has to be turned outwards.", "check_against_measurements": "Three thresholds in r²SCAN were checked against electron-beam damage. A threshold's largest part is the energy to free an atom, which was checked by 24 elements' cohesive energies, without zero-point or spin–orbit terms. In r²SCAN those are a mean of 0.36 eV (6%) off, and the differences between elements 0.51 eV (25%), of which 94% have the right sign. The three thresholds meet the marks that were set beforehand, and those differences miss theirs, of 20%. Neither check has a surface of this sort, so it's unchecked.", "slab": "Mo₁₆O₄S₂₈, over 140 Å². The sheet has the bulk crystal's lattice, and hangs free. The modified layer is the lowest, in r²SCAN+rVV10 in our DFT code, of those that learned potentials proposed after 13,761 trial structures. A plasma leaves a layer that is less ordered, and often thicker. Its lattice is r²SCAN+rVV10's, from our DFT code. Its free atoms were relaxed in r²SCAN in VASP, to a largest force of 0.04 eV/Å.", "threshold_in_r²SCAN": {"eV": 18.7, "between_eV": [18.18, 19.18], "found": "as the middle of those two kicks, to within 2.7%", "the_Mo_leaves_just_above_it_as": "MoO₂", "ratio_to_the_frozen_removal_energy": 1.1}, "the_kicked_atoms": {"about": "In r²SCAN, before the kick. Bonds are judged by distance, up to 1.25 times the covalent radii's sum, but none is counted between a compound's cations, and only one for an H on a non-metal. Bader's charges scatter by about 0.1 e between like atoms.", "kicked_mass_Da": 127.9, "depth_of_the_Mo_under_the_highest_atom_Å": 1.66, "bonds_to_the_rest_Å": {"Mo–S": [2.39, 2.4, 2.41, 2.42], "O–Mo": [2.07, 2.07, 2.09, 2.1]}, "bonds_within_the_group_Å": {"Mo–O": [2.09, 2.09]}, "in_the_way": "Going straight, a kicked Mo would pass 1.80 Å from S 37. They're 2.43 Å apart at rest, and their covalent radii sum to 2.59. So it probably has to squeeze past, and the threshold may not be a measure of its bonds alone.", "Bader_charges_e": {"the_kicked_Mo": 1.37, "the_whole_group": -0.51, "mean_of_the_atoms_that_hold_it": {"Mo": 1.25, "S": -0.55}}, "the_slab's_gap_on_these_k_points_eV": 1.8}, "frozen_removal_energy": {"about": "The energy to take the kicked atoms far away with every atom frozen, theirs and the slab's, as single points on the r²SCAN structure. The slab and the free atoms are each neutral, and each the lowest that a few starting spins led to. The other methods start from r²SCAN's electronic states, and only rVV10 has long-range dispersion. Nothing relaxes, so it's more than a desorption energy.", "eV": {"r²SCAN": 17.06, "r²SCAN+rVV10": 17.58, "PBEsol": 17.68, "RPBE": 14.63, "HSE06": 16.86}, "the_methods": "agree that it costs energy", "spread_eV": 3.05, "spread_%_of_r²SCAN's": 17.9, "moments_in_r²SCAN_μB": {"free MoO₂": 2, "the slab that is left": 0.0}}, "trials_in_r²SCAN": [{"kick_eV": 18.18, "outcome": "the Mo turned back", "after_fs": 675, "steps_calculated": 282, "highest_rise_of_the_group's_centre_Å": 4.79, "gained_by_changes_of_spin_state_eV": 0.03, "drift_of_the_total_energy_%_of_the_kick": 2.3}, {"kick_eV": 19.18, "outcome": "MoO₂ leaves", "after_fs": 401, "steps_calculated": 185, "highest_rise_of_the_group's_centre_Å": 6.34, "kinetic_energy_along_the_normal_eV": 0.31, "binding_that_remains_eV": 0.1, "spare_eV": 0.21, "gained_by_changes_of_spin_state_eV": 0.05, "drift_of_the_total_energy_%_of_the_kick": 0.0}, {"kick_eV": 24.18, "outcome": "MoO₂ leaves", "after_fs": 144, "steps_calculated": 82, "highest_rise_of_the_group's_centre_Å": 5.44, "kinetic_energy_along_the_normal_eV": 6.23, "binding_that_remains_eV": 0.09, "spare_eV": 6.08, "gained_by_changes_of_spin_state_eV": 0.04, "drift_of_the_total_energy_%_of_the_kick": 0.3}], "the_slowest_flight_that_left": {"about": "In r²SCAN, after the kick of 19.18 eV. The rise, the kinetic energy and the pull are along the normal, for the centre of mass of the kicked atoms with any ligands that hung on them, less any that have broken away. Their moment is that within the PAW spheres, which hold only part of it.", "columns": ["fs", "rise_Å", "kinetic_energy_eV", "the_cell's_potential_energy_eV", "pull_back_eV_per_Å", "moment_μB"], "rows": [[9.85, 0.51, 15.19, 3.75, 13.09, 0.0], [23.33, 1.06, 8.2, 7.73, 9.32, 0.0], [38.95, 1.56, 6.07, 9.46, 2.03, 0.38], [54.53, 2.02, 5.02, 11.07, 2.93, 1.83], [75.9, 2.55, 3.56, 10.68, 1.82, 1.58], [96.1, 3.01, 3.04, 13.39, 1.65, 1.12], [122.3, 3.51, 2.06, 12.66, 1.55, 0.65], [154.09, 4.01, 1.36, 12.4, 0.41, 0.83], [190.76, 4.51, 0.9, 13.03, 1.82, 0.94], [241.93, 5.0, 0.54, 13.36, -0.09, 1.28], [298.08, 5.51, 0.55, 14.69, 0.11, 1.69], [354.88, 6.0, 0.42, 13.84, 0.38, 1.25]], "hardest_pull_eV_per_Å": 13.8, "at_a_rise_of_Å": 0.68, "as_MoO₂_comes_clear": {"angle_from_the_normal_deg": 48, "kinetic_energy_of_its_sideways_motion_eV": 0.37, "kinetic_energy_of_its_rotation_and_vibration_eV": 2.46, "kinetic_energy_of_the_slab_eV": 2.74, "largest_move_of_an_atom_of_the_slab_Å": 1.3}}, "tests_of_the_method": {"The frozen removal energy in r²SCAN on a shifted 2×2 mesh": {"eV": 16.86, "difference_eV": -0.2, "difference_%": -1.2}}, "structure": {"about": "In Å, with atoms counted from 0.", "cell": [[12.693, 0.0, 0.0], [-6.346, 10.992, 0.0], [0.0, 0.0, 17.1]], "symbols": ["S", "S", "S", "S", "S", "S", "S", "S", "S", "S", "S", "S", "S", "S", "S", "S", "Mo", "Mo", "Mo", "Mo", "Mo", "Mo", "Mo", "Mo", "Mo", "Mo", "Mo", "Mo", "Mo", "Mo", "Mo", "Mo", "S", "S", "S", "S", "S", "S", "S", "O", "S", "O", "S", "S", "O", "S", "S", "O"], "positions": [[1.583, 0.92, 1.906], [-0.011, 3.674, 2.044], [-1.571, 6.401, 2.045], [-3.179, 9.164, 2.032], [4.759, 0.916, 2.008], [3.181, 3.673, 2.041], [1.576, 6.414, 2.061], [0.006, 9.156, 1.918], [7.943, 0.907, 2.015], [6.349, 3.68, 1.893], [4.755, 6.404, 2.062], [3.164, 9.169, 2.06], [11.102, 0.923, 2.034], [9.523, 3.677, 1.902], [7.932, 6.398, 2.033], [6.353, 9.158, 2.058], [0.051, 1.808, 3.552], [-1.651, 4.545, 3.566], [-3.172, 7.317, 3.594], [-4.749, 10.15, 3.558], [3.126, 1.798, 3.543], [1.581, 4.581, 3.612], [-0.006, 7.393, 3.572], [-1.529, 10.054, 3.542], [6.351, 1.9, 3.524], [4.829, 4.534, 3.564], [3.166, 7.327, 3.62], [1.521, 10.064, 3.565], [9.513, 1.906, 3.543], [7.936, 4.509, 3.502], [6.358, 7.313, 3.614], [4.752, 10.092, 3.61], [-0.03, 3.626, 5.142], [-1.589, 6.405, 5.144], [1.55, 6.443, 5.162], [7.907, 0.979, 5.116], [3.118, 9.185, 5.159], [7.947, 6.304, 5.132], [6.383, 9.202, 5.152], [1.594, 0.925, 4.64], [-3.146, 9.202, 5.128], [6.395, 3.648, 4.625], [3.203, 3.611, 5.138], [4.774, 0.922, 5.1], [9.469, 3.66, 4.637], [11.109, 0.974, 5.13], [4.784, 6.357, 5.159], [-0.013, 9.178, 4.653]], "held_atoms": [], "kicked_atoms": [29, 44, 41], "direction_of_the_kick": [0, 0, 1], "moves_of_over_0.2_Å_by_the_end_of_the_trial_at_19.18_eV": {"S 0": [0.0, -0.04, 0.77], "S 1": [0.01, -0.09, 0.8], "S 2": [0.02, -0.04, 0.84], "S 3": [0.07, -0.02, 0.81], "S 4": [0.05, -0.1, 0.77], "S 5": [-0.08, -0.09, 0.77], "S 6": [-0.04, -0.15, 0.99], "S 7": [0.01, -0.16, 0.91], "S 8": [0.02, -0.14, 0.75], "S 9": [0.26, 0.11, 1.27], "S 10": [-0.06, 0.0, 0.77], "S 11": [-0.02, -0.13, 0.92], "S 12": [-0.02, -0.12, 0.83], "S 13": [-0.16, 0.04, 1.2], "S 14": [-0.01, 0.1, 0.68], "S 15": [-0.03, 0.01, 0.81], "Mo 16": [-0.03, -0.1, 0.81], "Mo 17": [0.12, -0.09, 0.8], "Mo 18": [-0.01, -0.05, 0.79], "Mo 19": [0.01, -0.06, 0.77], "Mo 20": [0.05, -0.11, 0.76], "Mo 21": [-0.02, -0.21, 0.91], "Mo 22": [-0.01, -0.12, 0.97], "Mo 23": [0.06, -0.05, 0.85], "Mo 24": [-0.01, -0.11, 0.69], "Mo 25": [-0.13, -0.09, 0.71], "Mo 26": [-0.02, -0.13, 0.92], "Mo 27": [0.02, -0.08, 0.84], "Mo 28": [0.06, -0.14, 0.74], "Mo 29": [-0.07, 1.13, 6.46], "Mo 30": [0.03, -0.02, 0.74], "Mo 31": [-0.02, -0.06, 0.88], "S 32": [-0.01, -0.17, 0.89], "S 33": [-0.1, -0.13, 0.84], "S 34": [-0.01, -0.21, 0.95], "S 35": [-0.03, 0.04, 0.74], "S 36": [-0.05, -0.1, 0.9], "S 37": [-0.02, -0.25, 0.56], "S 38": [0.03, -0.02, 0.79], "O 39": [0.02, -0.1, 0.77], "S 40": [0.02, -0.02, 0.78], "O 41": [0.02, 3.01, 5.87], "S 42": [0.02, -0.16, 0.82], "S 43": [0.04, -0.03, 0.79], "O 44": [-0.18, 2.95, 6.1], "S 45": [0.0, -0.05, 0.86], "S 46": [0.08, -0.13, 0.74], "O 47": [0.02, -0.05, 0.89]}}, "run_times": ["r²SCAN relaxation in VASP (48 atoms): 487 s on 16 vCPUs (AMD EPYC).", "single point in VASP (r²SCAN), 6 runs (45 to 48 atoms): 65 to 1,007 s each on 16 vCPUs (AMD EPYC, Intel Xeon).", "single points of a free atom or molecule in VASP, in several spin states (r²SCAN), 3 runs (3 atoms): 259 to 292 s each on 16 vCPUs (AMD EPYC, Intel Xeon).", "a leg of a r²SCAN trajectory in VASP, 13 runs (48 atoms): 3,861 to 4,887 s each on 16 vCPUs (AMD EPYC, Intel Xeon).", "single points in VASP (r²SCAN, r²SCAN+rVV10, PBEsol, RPBE), 2 runs (45 to 48 atoms): 144 to 383 s each on 16 vCPUs (AMD EPYC, Intel Xeon).", "single points of a free atom or molecule in VASP, in several spin states (r²SCAN, r²SCAN+rVV10, PBEsol, RPBE) (3 atoms): 642 s on 16 vCPUs (AMD EPYC).", "r²SCAN single point in VASP, with Bader's charges by critic2 (48 atoms): 123 s on 16 vCPUs (AMD EPYC).", "single points in VASP (r²SCAN, HSE06), 2 runs (45 to 48 atoms): 190 to 1,082 s each on 16 vCPUs (AMD EPYC, Intel Xeon).", "single points of a free atom or molecule in VASP, in several spin states (r²SCAN, HSE06) (3 atoms): 811 s on 16 vCPUs (AMD EPYC)."]}